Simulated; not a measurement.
{"material": "amorphous Zn₀.₆Si₀.₄O₁.₄ on GaN", "family": "amorphous insulators on GaN and silicon carbide", "design": {"channel": "GaN", "host": "Zn", "guest": "Si", "share": 0.4, "nitrogen": 0}, "what": "one cell of amorphous Zn₀.₆Si₀.₄O₁.₄", "formula": "Zn32O74Si21", "method": "Quenched from the melt with the learned potential PET-MAD, which also gave the vibrations, and relaxed with its cell in r²SCAN (our DFT code). The gap with vibrations is from one snapshot, so its difference from the gap at rest is noisy. A gap is at Γ. It passes over one filled level for every 20 anions, and up to as many empty ones that are spread over fewer than ten atoms. The optical permittivity is from r²SCAN in VASP.", "check_against_measurements": {"summary": "Barriers for holes were compared with 18 photoemission values from three groups, mostly of simple oxides on GaN. A change of insulator within one group's values was 0.63 eV off, against 1.03 eV for predicting no change, but among the metal oxides alone it was hardly better than predicting no change. Barriers for electrons failed the same check (1.6 eV off, no better than no change), and oxynitrides, the interface's own dipole and the other properties are unchecked.", "properties": {"barrier for holes": {"bar": "missed, with an error in a change of 0.63 eV, where 0.5 was allowed and predicting no change gives 1.03", "least_change_taken_as_resolved": "0.65 eV"}}, "failed": {"barrier for electrons": "an error in a change of 1.63 eV, against a bar of 0.50 and 1.60 for predicting no change"}}, "known_limit": "Against 12 measured cases on GaN and SiC, ten of this method's conduction edges were within about 0.8 eV, as often high as low. MgO's was about 3 eV too low, and that of an oxide of Al and Ti 1.5 eV too high. So a change in the barrier for electrons between insulators was no better than predicting none.", "caveats": ["By our own rule, a cell is partly crystallised if its cations' strongest Bragg peak is over half a perfect crystal's. Glassy ones have 0.15 to 0.4 of it, and some lie between.", "The hybrid's gaps of these glasses can miss those of real films by about 2 eV either way. Silica's is 9.9 eV against a measured 8.9 (Afanas'ev and Stesmans, 2000), and MgO's barriers on GaN are 2.3 eV for holes and 0.1 for electrons, against a measured 1.2 and 2.8 (Supardan and colleagues, 2019)."], "quench_ps": 15.3, "partly_crystallised": false, "density_g_cm3": 3.721, "optical_permittivity_zz": 2.82, "gap_ev": {"r2scan": 2.91, "hse06": 4.174, "dielectric_dependent_pbe0": 5.976, "dielectric_dependent_pbe0_with_vibrations": 5.449}, "cations": {"Si": {"anions_around": 4.048, "median_bond_angstrom": 1.628}, "Zn": {"anions_around": 3.781, "median_bond_angstrom": 1.962}}, "largest_force_left_ev_angstrom": 0.055, "structure_from_learned_potential": {"lattice_angstrom": [[12.007, 0.0, 0.0], [0.0, 12.007, 0.0], [0.0, 0.0, 12.007]], "sites_fractional": [["Si", 0.5843, 0.8601, 0.1531], ["Zn", 0.8002, 0.1869, 0.629], ["Zn", 0.6689, 0.6129, 0.5957], ["O", 0.0605, 0.0763, 0.9026], ["O", 0.2782, 0.4049, 0.3459], ["O", 0.8689, 0.4556, 0.8106], ["Si", 0.8161, 0.338, 0.8532], ["O", 0.0962, 0.3114, 0.8964], ["O", 0.2454, 0.972, 0.5523], ["O", 0.2051, 0.5071, 0.531], ["Zn", 0.2441, 0.3024, 0.828], ["Zn", 0.0346, 0.7397, 0.7838], ["O", 0.4056, 0.7573, 0.8279], ["O", 0.2388, 0.554, 0.972], ["Zn", 0.14, 0.4427, 0.0038], ["Zn", 0.8038, 0.2547, 0.1242], ["Si", 0.9048, 0.5271, 0.7006], ["O", 0.5875, 0.4702, 0.5604], ["Zn", 0.2874, 0.0888, 0.4437], ["O", 0.6291, 0.5691, 0.2543], ["Zn", 0.362, 0.4679, 0.0204], ["Zn", 0.8379, 0.7995, 0.0657], ["O", 0.3376, 0.3293, 0.9533], ["Si", 0.4376, 0.1649, 0.7641], ["O", 0.1307, 0.1673, 0.2169], ["O", 0.7071, 0.5673, 0.0484], ["O", 0.0738, 0.3812, 0.1268], ["O", 0.4783, 0.1507, 0.8916], ["Zn", 0.7264, 0.3908, 0.5458], ["O", 0.8135, 0.7312, 0.3773], ["O", 0.6821, 0.3358, 0.8455], ["Zn", 0.0173, 0.2044, 0.8089], ["O", 0.0182, 0.6694, 0.3435], ["Zn", 0.4884, 0.4337, 0.6794], ["O", 0.849, 0.5765, 0.2216], ["Zn", 0.0606, 0.8728, 0.1697], ["O", 0.6663, 0.9577, 0.868], ["O", 0.5416, 0.2258, 0.0967], ["O", 0.1889, 0.7122, 0.8011], ["O", 0.308, 0.7861, 0.6393], ["O", 0.5037, 0.0735, 0.6843], ["Si", 0.9297, 0.2999, 0.4068], ["Zn", 0.6035, 0.2383, 0.9325], ["O", 0.2187, 0.4356, 0.7342], ["O", 0.957, 0.9302, 0.5306], ["Zn", 0.2182, 0.0388, 0.6979], ["Si", 0.6847, 0.7762, 0.3866], ["Zn", 0.5225, 0.1938, 0.5599], ["O", 0.2542, 0.9246, 0.8119], ["Si", 0.6719, 0.6759, 0.9744], ["Si", 0.7321, 0.9847, 0.9766], ["Zn", 0.5008, 0.6461, 0.1686], ["O", 0.866, 0.241, 0.7663], ["O", 0.424, 0.5497, 0.7681], ["Zn", 0.2069, 0.9942, 0.9524], ["O", 0.7261, 0.3896, 0.172], ["O", 0.5461, 0.3524, 0.3351], ["O", 0.9295, 0.1922, 0.3234], ["Si", 0.2702, 0.8431, 0.5227], ["O", 0.8073, 0.3543, 0.4068], ["O", 0.4049, 0.1859, 0.4594], ["Zn", 0.3842, 0.2009, 0.0313], ["Si", 0.9939, 0.9611, 0.9235], ["O", 0.6748, 0.8797, 0.471], ["O", 0.9251, 0.6543, 0.7287], ["O", 0.4566, 0.8063, 0.1907], ["Si", 0.282, 0.5178, 0.4197], ["Si", 0.7308, 0.5251, 0.1758], ["O", 0.4705, 0.2809, 0.7008], ["Si", 0.1435, 0.7174, 0.3505], ["Zn", 0.4639, 0.7067, 0.511], ["O", 0.6524, 0.8165, 0.2631], ["O", 0.9264, 0.779, 0.1875], ["O", 0.2264, 0.6137, 0.3422], ["O", 0.9903, 0.8934, 0.8055], ["Zn", 0.3383, 0.8672, 0.274], ["O", 0.7824, 0.7394, 0.9378], ["Zn", 0.5552, 0.3778, 0.1739], ["O", 0.4062, 0.5609, 0.4503], ["Zn", 0.9475, 0.9816, 0.68], ["Si", 0.2885, 0.7992, 0.7741], ["O", 0.2789, 0.0193, 0.2909], ["Zn", 0.6774, 0.2588, 0.3631], ["Zn", 0.3955, 0.2904, 0.3401], ["O", 0.0644, 0.112, 0.6716], ["O", 0.1575, 0.7878, 0.4685], ["Si", 0.899, 0.686, 0.2833], ["O", 0.546, 0.6992, 0.6601], ["Si", 0.0713, 0.1937, 0.5604], ["Si", 0.6136, 0.1163, 0.1408], ["O", 0.0155, 0.4694, 0.644], ["Si", 0.4954, 0.665, 0.7811], ["O", 0.0092, 0.9949, 0.2665], ["Si", 0.001, 0.1254, 0.2305], ["O", 0.9365, 0.1528, 0.1166], ["O", 0.1788, 0.8035, 0.2524], ["O", 0.942, 0.2331, 0.5327], ["O", 0.6964, 0.1096, 0.0258], ["Zn", 0.0133, 0.267, 0.0291], ["O", 0.7878, 0.0278, 0.6548], ["O", 0.3719, 0.8222, 0.437], ["Zn", 0.137, 0.3747, 0.2681], ["O", 0.3007, 0.1579, 0.7627], ["O", 0.3405, 0.2193, 0.204], ["O", 0.6126, 0.6762, 0.4459], ["O", 0.8595, 0.3071, 0.977], ["Zn", 0.805, 0.9356, 0.5154], ["O", 0.4638, 0.4992, 0.1267], ["O", 0.0349, 0.3755, 0.3893], ["O", 0.1233, 0.1274, 0.4565], ["Si", 0.1427, 0.4315, 0.6232], ["O", 0.5456, 0.9999, 0.1587], ["O", 0.2764, 0.0706, 0.0691], ["Si", 0.2569, 0.1152, 0.197], ["O", 0.5954, 0.643, 0.8681], ["Zn", 0.6439, 0.0124, 0.7262], ["O", 0.7089, 0.907, 0.0862], ["O", 0.1462, 0.2987, 0.5937], ["Zn", 0.049, 0.9851, 0.4219], ["O", 0.8006, 0.5208, 0.612], ["O", 0.8681, 0.974, 0.9704], ["Zn", 0.5558, 0.5069, 0.3958], ["Zn", 0.2629, 0.5633, 0.8172], ["O", 0.5892, 0.7473, 0.0597], ["O", 0.6967, 0.1596, 0.2365], ["O", 0.6765, 0.2303, 0.535], ["O", 0.0738, 0.8957, 0.0118]]}, "structure_after_r2scan": {"lattice_angstrom": [[11.983, 0.166, 0.124], [0.166, 12.0, -0.055], [0.124, -0.055, 12.002]], "sites_fractional": [["Si", 0.5835, 0.8623, 0.1527], ["Zn", 0.8003, 0.1873, 0.6311], ["Zn", 0.6712, 0.6152, 0.5916], ["O", 0.0608, 0.0715, 0.8994], ["O", 0.2814, 0.4041, 0.3471], ["O", 0.8619, 0.4599, 0.8114], ["Si", 0.8111, 0.343, 0.854], ["O", 0.0917, 0.3089, 0.8949], ["O", 0.2459, 0.9716, 0.5554], ["O", 0.2026, 0.5063, 0.5325], ["Zn", 0.2416, 0.3002, 0.8285], ["Zn", 0.0335, 0.7342, 0.7792], ["O", 0.4034, 0.7549, 0.8312], ["O", 0.2395, 0.5574, 0.9716], ["Zn", 0.1609, 0.4303, 0.0066], ["Zn", 0.7998, 0.2536, 0.1232], ["Si", 0.9019, 0.5271, 0.7006], ["O", 0.5889, 0.4729, 0.5575], ["Zn", 0.2899, 0.0857, 0.4453], ["O", 0.6255, 0.5699, 0.26], ["Zn", 0.3708, 0.4794, 0.0129], ["Zn", 0.84, 0.7938, 0.0624], ["O", 0.3182, 0.3356, 0.9654], ["Si", 0.4384, 0.1665, 0.7622], ["O", 0.1287, 0.1668, 0.2157], ["O", 0.7103, 0.5667, 0.0535], ["O", 0.0791, 0.3852, 0.1294], ["O", 0.4754, 0.1596, 0.891], ["Zn", 0.728, 0.3899, 0.5463], ["O", 0.8125, 0.7406, 0.3776], ["O", 0.6766, 0.3412, 0.8474], ["Zn", 0.0129, 0.2019, 0.8126], ["O", 0.0167, 0.6723, 0.3464], ["Zn", 0.492, 0.4327, 0.6779], ["O", 0.8472, 0.5774, 0.2281], ["Zn", 0.0605, 0.8669, 0.1653], ["O", 0.6668, 0.9528, 0.8677], ["O", 0.5393, 0.2287, 0.096], ["O", 0.1881, 0.7121, 0.7998], ["O", 0.3092, 0.7834, 0.6394], ["O", 0.5081, 0.073, 0.6845], ["Si", 0.9301, 0.2992, 0.4065], ["Zn", 0.6043, 0.2373, 0.9308], ["O", 0.2203, 0.4335, 0.7337], ["O", 0.9584, 0.9362, 0.5221], ["Zn", 0.2168, 0.0397, 0.7017], ["Si", 0.6821, 0.7868, 0.3888], ["Zn", 0.5265, 0.1883, 0.5566], ["O", 0.2539, 0.9242, 0.8124], ["Si", 0.6748, 0.6721, 0.9752], ["Si", 0.7327, 0.9809, 0.975], ["Zn", 0.5031, 0.6493, 0.1691], ["O", 0.8631, 0.2439, 0.7675], ["O", 0.4269, 0.5458, 0.7744], ["Zn", 0.2069, 0.9936, 0.955], ["O", 0.727, 0.3906, 0.1774], ["O", 0.5446, 0.3489, 0.3345], ["O", 0.9283, 0.1896, 0.3246], ["Si", 0.2693, 0.842, 0.5245], ["O", 0.8068, 0.3556, 0.4049], ["O", 0.4096, 0.1773, 0.4578], ["Zn", 0.3806, 0.2065, 0.0343], ["Si", 0.9962, 0.9567, 0.9191], ["O", 0.673, 0.8951, 0.4688], ["O", 0.9223, 0.655, 0.7246], ["O", 0.4555, 0.8096, 0.1887], ["Si", 0.2816, 0.5174, 0.4215], ["Si", 0.7311, 0.526, 0.1814], ["O", 0.4691, 0.281, 0.6973], ["Si", 0.1416, 0.7184, 0.3546], ["Zn", 0.4623, 0.7044, 0.516], ["O", 0.6485, 0.8205, 0.2643], ["O", 0.9273, 0.7746, 0.1839], ["O", 0.2263, 0.6135, 0.3444], ["O", 0.9941, 0.8911, 0.7992], ["Zn", 0.3351, 0.8646, 0.2763], ["O", 0.7855, 0.7322, 0.9357], ["Zn", 0.5557, 0.38, 0.1748], ["O", 0.4044, 0.56, 0.4537], ["Zn", 0.9513, 0.9798, 0.6748], ["Si", 0.2877, 0.7974, 0.775], ["O", 0.2762, 0.0177, 0.2918], ["Zn", 0.6808, 0.2585, 0.3617], ["Zn", 0.397, 0.2841, 0.3419], ["O", 0.0638, 0.1134, 0.6709], ["O", 0.1568, 0.7876, 0.4731], ["Si", 0.8986, 0.6881, 0.2845], ["O", 0.5454, 0.6956, 0.6646], ["Si", 0.0718, 0.1943, 0.56], ["Si", 0.6115, 0.1174, 0.1385], ["O", 0.0149, 0.4652, 0.648], ["Si", 0.4963, 0.6607, 0.786], ["O", 0.0087, 0.9947, 0.2588], ["Si", 0.9998, 0.1256, 0.2261], ["O", 0.9371, 0.1584, 0.1136], ["O", 0.1761, 0.8045, 0.257], ["O", 0.9422, 0.2358, 0.5333], ["O", 0.6947, 0.108, 0.0217], ["Zn", 0.0076, 0.2821, 0.0326], ["O", 0.7912, 0.029, 0.6562], ["O", 0.371, 0.8194, 0.4364], ["Zn", 0.142, 0.3708, 0.2691], ["O", 0.3018, 0.1578, 0.7622], ["O", 0.3379, 0.2159, 0.2067], ["O", 0.6141, 0.6875, 0.4507], ["O", 0.853, 0.3123, 0.9775], ["Zn", 0.8063, 0.9433, 0.5097], ["O", 0.4709, 0.5032, 0.1199], ["O", 0.0354, 0.372, 0.3884], ["O", 0.1253, 0.1269, 0.4549], ["Si", 0.1436, 0.4287, 0.6246], ["O", 0.5436, 0.0027, 0.1559], ["O", 0.2777, 0.0693, 0.0686], ["Si", 0.2559, 0.1127, 0.1974], ["O", 0.596, 0.6387, 0.8723], ["Zn", 0.6474, 0.0084, 0.7267], ["O", 0.71, 0.9056, 0.0855], ["O", 0.1488, 0.2964, 0.5919], ["Zn", 0.0526, 0.9889, 0.4131], ["O", 0.8011, 0.5194, 0.6108], ["O", 0.8691, 0.969, 0.9673], ["Zn", 0.553, 0.5026, 0.3964], ["Zn", 0.2607, 0.5622, 0.816], ["O", 0.5921, 0.7488, 0.0597], ["O", 0.6953, 0.1589, 0.2325], ["O", 0.6795, 0.2296, 0.5337], ["O", 0.0754, 0.8908, 0.0075]]}, "run_times": ["r²SCAN and HSE06 on the channel's crystal in our DFT code (4 atoms): 11 s on 16 vCPUs (Intel Xeon).", "melt, quench and vibrations of the glass with PET-MAD, 6 runs (127 atoms): 2,845 to 3,026 s each on 4 vCPUs (AMD EPYC).", "r²SCAN relaxation of the glass in our DFT code, 6 runs (127 atoms): 466 to 552 s each on 16 vCPUs (AMD EPYC, Intel Xeon).", "levels of the glass in our DFT code, once with HSE06 and twice with dielectric-dependent PBE0, 6 runs (127 atoms): 373 to 699 s each on 16 vCPUs (AMD EPYC).", "melt and quench of the insulator on the channel with PET-MAD, 10 runs (309 atoms): 1,038 to 3,419 s each on 16 vCPUs (AMD EPYC, Intel Xeon).", "r²SCAN relaxation of the stack in our DFT code, 10 runs (399 atoms): 291 to 876 s each on 16 vCPUs (AMD EPYC, Intel Xeon)."]}